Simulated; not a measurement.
{"formula": "Ag(NH3)2F·2NH3", "space_group": "Pnna", "property": "electric field gradients and quadrupole couplings", "method": {"name": "r²SCAN+rVV10", "program": "dft", "known_error": "In our tests on 74 crystals, 83 quadrupole couplings of various elements lay typically 10% from the measured ones, and within 25% four times in five, though small ones can be far off."}, "notes": ["The gradients are for atoms at rest. Vzz is the tensor's principal value of largest size. A coupling is the size of eQVzz/h, for the isotope's tabulated quadrupole moment Q (Stone, IAEA, INDC(NDS)-0833, 2021). A site's number counts its element's sites in the structure's order.", "Our tests had no ²H, and no ¹⁴N in a molecule. Where water or a CH₃, NH₃ or NH₄ group turns, a measured coupling is an average, and can be far smaller.", "The remaining notes are on the crystal's structure and ground state.", "r²SCAN+rVV10 puts Cu's and Ag's filled d levels too high, so such a compound's gap is typically 0.6 to 1.1 eV too narrow, and can close."], "structure": {"cell": {"a": 6.599, "b": 13.306, "c": 6.802}, "sites": [["Ag", "4a", 0, 0, 0], ["N", "8e", 0.0542, 0.1479, 0.0891], ["N", "8e", 0.1367, 0.6261, 0.0973], ["H", "8e", 0.0067, 0.661, 0.1414], ["H", "8e", 0.0724, 0.6829, 0.643], ["H", "8e", 0.1081, 0.1887, 0.9726], ["H", "8e", 0.103, 0.5526, 0.0741], ["H", "8e", 0.1627, 0.1468, 0.199], ["H", "8e", 0.1782, 0.6567, 0.9659], ["F", "4d", 0.7104, 0.25, 0.25]], "relaxed_in": "r²SCAN+rVV10", "starting_structure": "a calculated one from the Materials Project"}, "values": {"sites": {"Ag": {"Vzz_1e21_V_per_m2": -28.8, "asymmetry": 0.13}, "N1": {"Vzz_1e21_V_per_m2": -3.15, "asymmetry": 0.25, "Vzz_axis": "at 71° to the line to its nearest atom, an H", "isotope": "14N", "quadrupole_coupling_size_MHz": 1.56, "highest_NQR_line_MHz": 1.26}, "N2": {"Vzz_1e21_V_per_m2": -7.61, "asymmetry": 0.17, "Vzz_axis": "at 68° to the line to its nearest atom, an H", "isotope": "14N", "quadrupole_coupling_size_MHz": 3.76, "highest_NQR_line_MHz": 2.98}, "H1": {"Vzz_1e21_V_per_m2": 3.33, "asymmetry": 0.13, "isotope": "2H", "quadrupole_coupling_size_MHz": 0.23, "highest_NQR_line_MHz": 0.18}, "H2": {"Vzz_1e21_V_per_m2": 3.04, "asymmetry": 0.08, "isotope": "2H", "quadrupole_coupling_size_MHz": 0.21, "highest_NQR_line_MHz": 0.162}, "H3": {"Vzz_1e21_V_per_m2": 3.05, "asymmetry": 0.08, "isotope": "2H", "quadrupole_coupling_size_MHz": 0.211, "highest_NQR_line_MHz": 0.162}, "H4": {"Vzz_1e21_V_per_m2": 3.79, "asymmetry": 0.12, "isotope": "2H", "quadrupole_coupling_size_MHz": 0.262, "highest_NQR_line_MHz": 0.204}, "H5": {"Vzz_1e21_V_per_m2": 2.68, "asymmetry": 0.09, "isotope": "2H", "quadrupole_coupling_size_MHz": 0.185, "highest_NQR_line_MHz": 0.143}, "H6": {"Vzz_1e21_V_per_m2": 3.41, "asymmetry": 0.13, "isotope": "2H", "quadrupole_coupling_size_MHz": 0.235, "highest_NQR_line_MHz": 0.184}, "F": {"Vzz_1e21_V_per_m2": 0.52, "asymmetry": 0.59}}}, "ground_state": {"method": "r²SCAN+rVV10", "program": "dft", "energy_above_hull_meV_per_atom": 37, "magnetic_order": "none"}, "notes_on_the_results": {"notes": ["By Löwdin's projections, N1's p orbital along the axis of Vzz holds 1.65 electrons, and the two across it 1.38 each on average; N2's p orbital along the axis of Vzz holds 1.76 electrons, and the two across it 1.32 each on average. These counts move charge from anions to cations, so they compare only between sites with like neighbours, and to about 0.03 electron. In our tests such counts followed large changes of a gradient, but not always those of about 10%."]}, "run_times": {"this_property": ["r²SCAN+rVV10 single point with electric field gradients (72 atoms, 64 k-points): 16 s on 16 vCPUs (AMD EPYC).", "r²SCAN+rVV10 single point (72 atoms, 64 k-points): 26 s on 16 vCPUs (AMD EPYC).", "Together these used 11 vCPU-minutes."]}}